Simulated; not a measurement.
{"formula": "La3Zn2Ge4", "space_group": "C2/m", "property": "plasma frequency and Fermi velocity", "method": {"name": "r²SCAN", "program": "The DFT code and BoltzTraP2 26.3.1", "known_error": "In our tests on 28 metals, its plasma frequencies missed the measured ones by 13% in the median and were mostly too high, most of all in the magnets Fe and FeSn, at 1.7 and 2.6 times the measured."}, "notes": ["BoltzTraP2 interpolated the bands from 845 irreducible k-points. The sums over the Fermi surface are at 300 K, without spin–orbit coupling. The plasma frequency is Drude's, unscreened. All electrons are taken to have one mean free path λ, which isn't calculated. Correlations that make electrons heavier are left out."], "caution": "The crystal's structure or ground state is in some doubt; see the notes after the results.", "values": {"plasma_frequency_eV": 2.44, "rms_fermi_velocity_1e5_m_per_s": 4.03, "resistivity_times_mean_free_path_1e-16_ohm_m2": 36.5, "lowest_plasma_frequency_eV": 1.9, "highest_plasma_frequency_eV": 2.83, "resistivity_times_mean_free_path_along_best_axis_1e-16_ohm_m2": 30.9, "resistivity_times_mean_free_path_along_worst_axis_1e-16_ohm_m2": 52.4}, "structure": {"cell": {"a": 11.702, "b": 4.282, "c": 8.802, "beta": 111.03}, "sites": [["La", "2a", 0, 0, 0], ["La", "4i", 0.3825, 0, 0.3166], ["Zn", "4i", 0.3129, 0, 0.6655], ["Ge", "4i", 0.1027, 0, 0.3927], ["Ge", "4i", 0.2828, 0, 0.9439]], "relaxed_in": "r²SCAN", "starting_structure": "a calculated one from the Alexandria database"}, "ground_state": {"method": "r²SCAN", "program": "dft", "energy_above_hull_meV_per_atom": 53, "magnetic_order": "none"}, "notes_on_the_results": {"notes": ["The plasma frequency is 2.83 eV along b, 2.51 at 7° from c and 1.90 at 7° from the normal to the bc plane, with a root mean square of 2.44. On their own k-mesh, these sums have 0.32 states per eV and atom at the Fermi level.", "The resistivity times λ is 30.9 × 10⁻¹⁶ Ω m² along b, 32.4 at 8° from c and 52.4 at 8° from the normal to the bc plane, with a harmonic mean of 36.5.", "The remaining notes are on the crystal's structure and ground state.", "The crystal lies 53 meV per atom above another structure of this formula, one from Alexandria in space group C2/m too but with its atoms arranged differently."]}, "run_times": {"this_property": ["r²SCAN single point with band energies, 5 runs (9 atoms, 240 k-points): from 12 s (bands at 128 k-points) to 27 s (bands at 320 k-points) on 16 vCPUs (AMD EPYC), summing to 1.7 min.", "BoltzTraP2, band interpolation and Boltzmann transport, 3 runs (9 atoms, 5 bands): from 3 s (128 irreducible k-points) to 5 s (845 irreducible k-points) on 4 vCPUs (AMD EPYC), summing to 11 s.", "Together these used 28 vCPU-minutes."]}}